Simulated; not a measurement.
{"formula": "BiFeO3", "space_group": "R3c", "property": "the elastic constants, and the bulk, shear and Young's moduli, in a hybrid", "method": {"name": "small strains in a hybrid, starting from the crystal as relaxed in B3LYP", "program": "dft", "run_in": "B3LYP", "as_run": ["The DFT code strained the relaxed crystal in B3LYP. Its stresses aren't corrected for its coarse k-mesh, since r²SCAN may not hold this insulator's state."], "by_quantity": ["elastic constant C₁₁, elastic constant C₁₂, elastic constant C₁₃, elastic constant C₃₃, elastic constant C₄₄, elastic constant C₆₆: B3LYP; from a calculation that gave no moduli"], "in_general": "The crystal is strained slightly along each independent direction, in the hybrid that relaxed it and its own magnetic order. Each cell's atoms are relaxed on a coarse k-mesh, and r²SCAN's change of stress on a fine one corrects for that, except in a magnetic or correlated insulator, or where a strain nearly closes r²SCAN's gap. The moduli are Hill's means at 0 K. The DFT code relaxes the crystal and each strained cell's atoms, and gives the stresses. Our own scripts combine them and fit the constants."}, "caution": "Some of these results are doubtful; see the notes after them.", "structure": {"cell": {"a": 5.641, "c": 14.278}, "sites": [["Bi", "6a", 0, 0, 0], ["Fe", "6a", 0, 0, 0.2172], ["O", "18b", 0.1118, 0.3499, 0.2773]], "relaxed_in": "B3LYP", "starting_structure": "a measured one from the Crystallography Open Database"}, "values": {"bulk_modulus_in_GPa": null, "shear_modulus_in_GPa": null, "Young's_modulus_in_GPa": null}, "notes_on_the_results": {"notes": ["The DFT code strained the relaxed crystal in B3LYP. Its stresses aren't corrected for its coarse k-mesh, since r²SCAN may not hold this insulator's state.", "Elastic constants in GPa (atoms relaxed under strains of about 1%, x along a and y in the plane of a and b): C₁₁ = 190, C₁₂ = 88.7, C₁₃ = 17.2, C₃₃ = 121, C₄₄ = 13.7, C₁₄ = 32.5.", "The crystal is mechanically unstable, and has no moduli: a strain in the proportions ε₁ = −0.3, ε₂ = 0.3, ε₄ = 1 lowers its energy."], "on_the_method": {"caveats": ["The crystal is mechanically unstable, and has no moduli: a strain in the proportions ε₁ = −0.3, ε₂ = 0.3, ε₄ = 1 lowers its energy."]}}, "run_times": {"this_calculation": ["B3LYP relaxation in a fixed cell for the elastic constants, 5 runs (10 atoms, 50 k-points, spin-polarised): from 26 s (3 steps) to 2.1 min (6 steps) on 16 vCPUs, summing to 6.1 min."]}}